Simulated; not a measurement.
{"series": "Core levels after adsorption of the hydrides of C, N, O and F on amorphous Al₂O₃ with 7.2 F per nm²", "what_changes": "the element", "about": "These values are gathered from the members' own records, and the series may have further members that aren't given here. A pair of members is compared in the methods that have both. The methods disagree on it if two put it in opposite orders, each by more than any stated margin, and it's otherwise too close to tell if one is within that margin. Signs are counted likewise. A percentage is null where the mean size is within the margin. Agreement between methods doesn't show that they're right.", "quantities": [{"quantity": "shift of the named atom's line from the free molecule's, in eV", "methods_and_checks": ["Plane-wave PAW DFT in VASP 6.6.1, as the difference of total energies with and without a core hole, corrected on a surface for the hole's periodic images. Each functional takes the same structure, which r²SCAN+rVV10 in our DFT code relaxed, mostly from a learned potential's proposal. Each element's binding energies are tied to one measured line, so the functionals' agreement on their size shows little, and it's their changes between members that test them. The runs have a frozen core, and on our test molecules r²SCAN's 2p shifts of Al, Si, P and S were on average 6 to 7% larger than all-electron PySCF's, by up to 0.6 eV, and some metals' were off by as large a share or more. A small shift whose initial- and final-state parts nearly cancel can be off by a larger one. A member with unlike atoms of an element gives the sort that its note names. Unless the quantity names an element, that atom can be of another element from one member to the next, as the one that binds comes first. Outside metals each face has its own zero, its vacuum level, so a change of binding energy between faces includes that of their potentials, and spectra wouldn't show it as it stands. Members can differ in their site and coverage, and their own records have the known errors."], "members": [{"member": "NH3", "note": "1s of N in NH3, bonded to 3 H, and to Al of the surface; counted from free NH3's N bonded to 3 H; its sort is unchecked against measurements", "r²SCAN": 2.33, "HSE06": 2.41, "PBEsol": 2.23}, {"member": "H2O", "note": "1s of O in H2O, bonded to 2 H, and to Al of the surface; counted from free H2O's O bonded to 2 H; its sort is unchecked against measurements", "r²SCAN": 1.82, "HSE06": 1.83, "PBEsol": 1.67}, {"member": "HF", "note": "1s of F in HF, bonded to H, and to Al of the surface; counted from free HF's F bonded to H; its sort is unchecked against measurements", "r²SCAN": -0.09, "HSE06": -0.13, "PBEsol": -0.24}], "agreement": {"margin": 0.1, "all methods": {"on_each_member's_sign": {"agree": 2, "disagree": 0, "too_close_to_tell": 1}, "on_each_pair's_order": {"agree": 3, "disagree": 0}}, "HSE06 against r²SCAN": {"on_each_member's_sign": {"agree": 2, "disagree": 0, "too_close_to_tell": 1}, "on_each_pair's_order": {"agree": 3, "disagree": 0}, "mean_difference": 0.0167, "mean_absolute_difference_as_percent_of_the_mean_size": 3.1, "mean_absolute_difference_in_changes_between_members_as_percent_of_their_mean_size": 5.0}, "PBEsol against r²SCAN": {"on_each_member's_sign": {"agree": 2, "disagree": 0, "too_close_to_tell": 1}, "on_each_pair's_order": {"agree": 3, "disagree": 0}, "mean_difference": -0.133, "mean_absolute_difference_as_percent_of_the_mean_size": 9.4, "mean_absolute_difference_in_changes_between_members_as_percent_of_their_mean_size": 2.1}}}, {"quantity": "shift from the substrate's own line, of a surface atom that the species has changed, in eV", "methods_and_checks": ["Plane-wave PAW DFT in VASP 6.6.1, as the difference of total energies with and without a core hole, corrected on a surface for the hole's periodic images. Each functional takes the same structure, which r²SCAN+rVV10 in our DFT code relaxed, mostly from a learned potential's proposal. Each element's binding energies are tied to one measured line, so the functionals' agreement on their size shows little, and it's their changes between members that test them. The runs have a frozen core, and on our test molecules r²SCAN's 2p shifts of Al, Si, P and S were on average 6 to 7% larger than all-electron PySCF's, by up to 0.6 eV, and some metals' were off by as large a share or more. A small shift whose initial- and final-state parts nearly cancel can be off by a larger one. A member with unlike atoms of an element gives the sort that its note names. Unless the quantity names an element, that atom can be of another element from one member to the next, as the one that binds comes first. Outside metals each face has its own zero, its vacuum level, so a change of binding energy between faces includes that of their potentials, and spectra wouldn't show it as it stands. Members can differ in their site and coverage, and their own records have the known errors."], "members": [{"member": "NH3", "note": "2p3/2 of surface Al bonded to F and 4 O, and to N of the species; its sort is unchecked against measurements", "r²SCAN": 0.55, "HSE06": 0.52, "PBEsol": 0.49}, {"member": "H2O", "note": "2p3/2 of surface Al bonded to F and 4 O, and to O of the species; its sort is unchecked against measurements", "r²SCAN": 0.75, "HSE06": 0.73, "PBEsol": 0.68}, {"member": "HF", "note": "2p3/2 of surface Al bonded to F and 4 O, and to F of the species; its sort is unchecked against measurements", "r²SCAN": 0.95, "HSE06": 0.94, "PBEsol": 0.87}], "agreement": {"margin": 0.1, "all methods": {"on_each_member's_sign": {"agree": 3, "disagree": 0}, "on_each_pair's_order": {"agree": 3, "disagree": 0}}, "HSE06 against r²SCAN": {"on_each_member's_sign": {"agree": 3, "disagree": 0}, "on_each_pair's_order": {"agree": 3, "disagree": 0}, "mean_difference": -0.02, "mean_absolute_difference_as_percent_of_the_mean_size": 2.7, "mean_absolute_difference_in_changes_between_members_as_percent_of_their_mean_size": 5.0}, "PBEsol against r²SCAN": {"on_each_member's_sign": {"agree": 3, "disagree": 0}, "on_each_pair's_order": {"agree": 3, "disagree": 0}, "mean_difference": -0.07, "mean_absolute_difference_as_percent_of_the_mean_size": 9.3, "mean_absolute_difference_in_changes_between_members_as_percent_of_their_mean_size": 5.0}}}]}